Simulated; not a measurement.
{"formula": "C2H8Hg3NSb3Se8", "space_group": "Aem2", "property": "relaxed structure and formation energy", "method": {"name": "r²SCAN+rVV10", "program": "dft", "known_error": "On molecular and organic crystals with hydrogen in our tests, none with a Hubbard U, it put 14 formation energies 0.1 eV per atom below their measured enthalpies, and made volumes 5% too small, on average. Its competing phases and elements may have used any of our builds. Put on one zero, their energies agreed within 0.13 meV per atom in nine of ten, but about one magnetic run in fifty ended in another state."}, "notes": ["A learned potential took the relaxation's first steps, and DFT finished it. No distortion of lower symmetry was looked for, except any that an order of spins or orbitals brings, so the crystal may be unstable against one.", "The values with spin–orbit coupling rest on a further run, with no atom moved. All the others leave it out.", "The hull is built from a list of measured and predicted phases of these elements, in the same method. Most of those were relaxed by a learned potential and then loosely by DFT, which in a few left the potential's cell as it was.", "The formation energy leaves out zero-point energy, which matters with so much hydrogen, and in our tests those of compounds rich in N–H bonds lay 0.06 to 0.19 eV per atom below their measured enthalpies.", "The groups are judged by their atoms' distances, and leave out bonds to metals.", "A label such as H1 counts that element's sites, in the structure's order.", "Our list of phases has no other structure of this formula, so none was compared.", "The gap in r²SCAN+rVV10 is typically 20 to 30% too narrow, by our tests."], "values": {"formation_energy_eV_per_atom": -0.247, "energy_above_hull_meV_per_atom": 26, "cohesive_energy_eV_per_atom": 3.09, "band_gap_eV": 1.97, "gap_is_direct": true, "least_direct_gap_eV": 1.97, "density_g_per_cm3": 5.41, "volume_Å3_per_atom": 20.2, "magnetic_order": "none", "formation_energy_with_spin_orbit_eV_per_atom": -0.249, "band_gap_with_spin_orbit_eV": 1.9, "least_direct_gap_with_spin_orbit_eV": 1.9, "covalent_groups_of_non_metals_per_formula_unit": {"C2H8N": 1}, "dimensions_of_bonding": 3, "is_polar": true, "nearest_neighbours_Å": {"N–H": 1.03, "H–C": 1.09, "H–Se": 2.51, "Sb–Se": 2.55, "Hg–Se": 2.62}, "neighbours": {"N": "2 H at 1.03 Å (104° apart) and 2 C at 1.48 and 1.49 Å (C–N–C 114°)", "H1, H2, H4 and H5": "1 C at 1.09 Å", "H3": "1 N at 1.03 Å, facing 1 Se at 2.51 Å (N–H···Se 139°)", "Hg1 and Hg2": "4 Se at 2.62 to 2.73 Å [HgSe₄ tetrahedron, angles 102 to 118°]", "Sb1 and Sb2": "3 Se at 2.55 to 2.61 Å [SbSe₃ trigonal pyramid]", "C1 and C2": "3 H at 1.09 Å and 1 N at 1.48 to 1.49 Å", "Se1": "2 Sb at 2.59 Å (95° apart)", "Se2, Se3 and Se4": "1 Sb at 2.58 to 2.61 Å and 2 Hg at 2.65 to 2.73 Å", "Se5": "1 H at 2.51 Å (bonded to another atom), 1 Sb at 2.55 Å and 1 Hg at 2.62 Å (Sb–Se–Hg 96°)"}, "shortest_distances_of_other_pairs_Å": {"Sb–Sb": 3.81, "Hg–Sb": 3.83, "Hg–Hg": 3.92}, "lowest_mixture_of_other_formulas": [{"formula": "Sb2Se3", "space_group": "Pnma", "share_of_atoms": 0.3, "formation_energy_eV_per_atom": -0.289, "structure_is_from": "the Materials Project"}, {"formula": "CH4", "space_group": "I-43m", "share_of_atoms": 0.24, "formation_energy_eV_per_atom": -0.258, "structure_is_from": "the Materials Project"}, {"formula": "HgSe", "space_group": "P3_221", "share_of_atoms": 0.24, "formation_energy_eV_per_atom": -0.254, "structure_is_from": "the Materials Project"}, {"formula": "NH3", "space_group": "P2_13", "share_of_atoms": 0.128, "formation_energy_eV_per_atom": -0.365, "structure_is_from": "the Materials Project"}, {"formula": "(NH4)2Se5", "space_group": "P2_1/c", "share_of_atoms": 0.06, "formation_energy_eV_per_atom": -0.278, "structure_is_by_analogy": true}, {"formula": "C", "share_of_atoms": 0.032}], "energy_above_that_mixture_meV_per_atom": 26}, "structure": {"cell": {"a": 11.436, "b": 15.509, "c": 11.39}, "sites": [["N", "4c", 0.3723, 0.25, 0.0087], ["H", "4c", 0.2315, 0.25, 0.1284], ["H", "4c", 0.473, 0.25, 0.4097], ["H", "8d", 0.342, 0.1974, 0.9618], ["H", "8d", 0.3586, 0.1923, 0.1748], ["H", "8d", 0.4659, 0.1921, 0.5454], ["Hg", "4a", 0, 0, 0.3769], ["Hg", "8d", 0.1805, 0.1235, 0.6267], ["Sb", "4c", 0.0161, 0.25, 0.881], ["Sb", "8d", 0.3353, 0.0191, 0.3525], ["C", "4c", 0.3267, 0.25, 0.1306], ["C", "4c", 0.498, 0.25, 0.5019], ["Se", "4b", 0.5, 0, 0.0066], ["Se", "4c", 0.1953, 0.25, 0.4623], ["Se", "8d", 0.0317, 0.1324, 0.2278], ["Se", "8d", 0.1852, 0.0305, 0.011], ["Se", "8d", 0.3649, 0.1298, 0.7626]], "relaxed_in": "r²SCAN+rVV10", "before_relaxation": {"source": "a calculated one from the Materials Cloud three-dimensional crystals database, as copied in the data set Massive Atomic Diversity", "space_group": "Aem2", "cell": {"a": 11.416, "b": 15.524, "c": 11.321}, "sites": [["N", "4c", 0.374, 0.25, 0], ["H", "4c", 0.2236, 0.25, 0.1094], ["H", "4c", 0.4642, 0.25, 0.4114], ["H", "8d", 0.3471, 0.1969, 0.9486], ["H", "8d", 0.3479, 0.1919, 0.1658], ["H", "8d", 0.4668, 0.1916, 0.5492], ["Hg", "4a", 0, 0, 0.3752], ["Hg", "8d", 0.1788, 0.1229, 0.627], ["Sb", "4c", 0.0157, 0.25, 0.8808], ["Sb", "8d", 0.3355, 0.0208, 0.3536], ["C", "4c", 0.3196, 0.25, 0.118], ["C", "4c", 0.4967, 0.25, 0.5029], ["Se", "4b", 0.5, 0, 0.0095], ["Se", "4c", 0.1952, 0.25, 0.4651], ["Se", "8d", 0.0331, 0.1318, 0.2266], ["Se", "8d", 0.1834, 0.0296, 0.0119], ["Se", "8d", 0.3655, 0.1277, 0.761]]}}, "notes_on_the_results": {"notes": ["Through its 4 Se, Hg1 shares corners with 4 Hg (Hg–Se–Hg 96°) and 4 Sb. Through its 4 Se, Hg2 shares corners with 3 Hg (Hg–Se–Hg 92 to 96°) and 4 Sb. Through its 3 Se, Sb1 shares corners with 6 Hg. Through its 3 Se, Sb2 shares corners with 3 Hg and 1 Sb (Sb–Se–Sb 95°). That count leaves out N and C.", "The formation energy is relative to N₂ molecules, H₂ molecules, solid Hg, rhombohedral Sb, graphite and trigonal Se.", "The HgSe in the mixture lies 24 meV per atom below its usual form, which is in space group F-43m (COD 9000047).", "No moments survive from a start with parallel spins.", "The band gap is direct, at a point near k = (0.5, 0.51, 0). Here k is in the reciprocal axes of the conventional cell."]}, "run_times": {"relaxation_and_ground_state": ["The learned potential PET-MAD, first guess at the structure, which DFT may not use (50 atoms): 19 s on 4 vCPUs (AMD EPYC).", "r²SCAN+rVV10 single point (50 atoms, 8 k-points, spin-polarised): 40 s on 16 vCPUs (Intel Xeon).", "r²SCAN+rVV10 single point (50 atoms, 8 k-points): 63 s on 4 vCPUs (Intel Xeon).", "r²SCAN+rVV10 relaxation, 2 runs (50 atoms): 38 s (48 k-points, 2 steps) and 45 s (8 k-points, 10 steps) on 16 vCPUs (Intel Xeon).", "r²SCAN+rVV10 single point with band energies, 3 runs (50 atoms, 8 k-points): from 41 s (bands at 15 k-points) to 2.0 min (bands at 39 k-points) on 16 vCPUs (Intel Xeon), summing to 4.3 min.", "r²SCAN+rVV10+SOC single point with band energies (50 atoms, 8 k-points, bands at 10 k-points): 3.6 min on 16 vCPUs (Intel Xeon).", "Together these used 2.7 vCPU-hours."]}}